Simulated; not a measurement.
{"formula": "Sr2Np2O7", "space_group": "P2_1/m", "property": "refractive index and optical absorption", "method": {"name": "r²SCAN by independent particles, moved to HSE06's gap, without excitons, local fields, phonons or spin–orbit coupling", "program": "dft", "known_error": "We have no test on magnets, and in our tests on 54 other crystals with direct gaps over 1.2 eV, it missed the refractive index measured below the gap by 3% on average."}, "notes": ["Spin–orbit coupling, which is left out, splits a partly filled f shell, and may change the gap and this spectrum markedly.", "The onsets share the error of HSE06's gap. We have no test on such magnets, and in our tests on four magnetic dioxides of actinides HSE06 missed the measured gap by 0.3 eV on average.", "The remaining notes are on the crystal's structure and ground state.", "A partly filled 5f shell has several states in r²SCAN, and a calculation can end in one that is up to 0.1 eV per atom above the lowest, with another gap and another ranking of the magnetic orders.", "The ground state's moments on neptunium are the spins alone, without the orbital moments that spin–orbit coupling brings. The real moments on neptunium, and their order, may be quite different, or they may vanish.", "r²SCAN puts the filled 5f levels of neptunium too high and the empty ones too low, so the real gap may be much wider than r²SCAN's, as it was by 1.5 to 2 eV in our tests of three dioxides.", "With spin–orbit coupling a gap in r²SCAN is usually too narrow, so it needn't be nearer the real one than the gap without.", "r²SCAN can choose the wrong magnetic order, or give one to a crystal that really has none."], "caution": "Some of these results are doubtful; see the notes after them.", "structure": {"cell": {"a": 6.566, "b": 8.005, "c": 6.935, "beta": 110.72}, "sites": [["Sr", "2a", 0, 0, 0], ["Sr", "2e", 0.0151, 0.25, 0.4837], ["Np", "2d", 0.5, 0, 0.5], ["Np", "2e", 0.4881, 0.25, 0.9652], ["O", "2e", 0.172, 0.25, 0.8668], ["O", "2e", 0.4348, 0.25, 0.6061], ["O", "2e", 0.8112, 0.25, 0.0879], ["O", "4f", 0.1762, 0.522, 0.3974], ["O", "4f", 0.4572, 0.0459, 0.1725]], "relaxed_in": "r²SCAN", "starting_structure": "a guess, made by putting other elements into another crystal's structure, and relaxing or resizing it with learned potentials"}, "values": {"refractive_index_at_long_wavelengths": 2.0, "electronic_permittivity": 4.01, "refractive_index_at_589_nm": 2.06, "refractive_index_at_589_nm_by_polarisation": {"along b": 2.01, "at 7° from c": 2.07, "nearly perpendicular to the bc plane": 2.11}, "birefringence_at_long_wavelengths": 0.12, "birefringence_at_589_nm": 0.095, "abbe_number": 17, "onset_of_direct_absorption_at_1_per_μm_eV": 2.97, "onset_above_band_gap_eV": 0.0, "onset_of_direct_absorption_at_10_per_μm_eV": 3.23, "direct_absorption_at_589_nm_per_μm": 0, "efficiency_of_an_ideal_solar_cell_0.5_μm_thick_by_direct_absorption_percent": 4.9}, "ground_state": {"method": "r²SCAN", "program": "dft", "energy_above_hull_meV_per_atom": 0, "magnetic_order": "antiferromagnetic"}, "notes_on_the_results": {"notes": ["Every transition is moved up by 2.04 eV, which makes the least direct gap 2.97 eV, as in HSE06. That is also its band gap.", "The transition across r²SCAN's least direct gap is weak: its Kane energy 2|p|²/m is 0.02 eV, as a mean over polarisations. No transition at that point up to 3.0 eV higher has a mean Kane energy of 1 eV.", "Some polarisation reaches 1 per μm at 2.97 eV, and at 4.58 eV all of them do, a spread of 1.61 eV. The first polarisation lies along b and the last perpendicular to the bc plane, 90° apart.", "Up to 10 eV, the mean ε₂, smoothed by 0.1 eV, has peaks of 0.87 at 3.2 eV, 1.1 at 3.9 eV and 4.5 at 8.9 eV.", "Sunlight (AM1.5G) offers 2.0 mA/cm² above the band gap of 2.97 eV, of which a film 500 nm thick on a mirror, with no reflection at its front, absorbs 2.0. With only the radiative loss of a perfect absorber with that gap, a film's efficiency would be 4.9%. That is as uncertain as the absorption near the edge.", "The shift exceeds the gap that it corrects, so the strength of the absorption near the edge is uncertain. Where that absorption is strong, the index is uncertain too, even at long wavelengths. In a magnet one shift for all transitions is crude, and those within an ion's own shell, which colour many such crystals, are missing. With Np, spin–orbit coupling could lower the edge by anything from almost nothing to about 1.2 eV, and no value from this spectrum is corrected for that. If p, d or f levels of Np form a band edge, spin–orbit coupling mixes them, which can brighten a weak or forbidden transition, though not one that parity forbids, and can shrink the spread between polarisations. r²SCAN misplaces the f levels of Np, so the transitions from or to them are unreliable.", "The remaining notes are on the crystal's structure and ground state.", "The ground state's band edges weren't searched for again with spin–orbit coupling, so its gap with that may be too wide."]}, "run_times": {"this_property": ["HSE06 single point with band energies, 2 runs (44 atoms, 18 k-points, bands at 6 k-points, spin-polarised): 24 to 35 min each on 32 vCPUs.", "PBEsol+U single point, 2 runs (44 atoms, 4 k-points, spin-polarised): 69 s to 4.0 min each on 4 vCPUs.", "PBEsol+U search for the lowest filling of the orbitals (44 atoms, 4 k-points, spin-polarised, light settings): 15 min on 4 vCPUs (AMD EPYC).", "r²SCAN single point with independent-particle optics, 2 runs (44 atoms, 72 k-points, spin-polarised): 4.5 min (1 k-point for the optics, 194 empty bands) and 2.8 h (277 empty bands, k·p interpolation between the k-points) on 16 vCPUs (Intel Xeon).", "Together these used 78 vCPU-hours."]}}